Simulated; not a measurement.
{"formula": "KPdF4", "space_group": "Cmcm", "property": "electric field gradients and quadrupole couplings", "method": {"name": "r²SCAN", "program": "dft", "known_error": "In our tests on 74 crystals, none a known magnet or with a U, 83 quadrupole couplings lay typically 10% from the measured ones, but small ones can be far off, and in four salts with nearly degenerate d orbitals Fe's Mössbauer splittings were mostly 1.6 to 3 times too large."}, "notes": ["The gradients are for atoms at rest. Vzz is the tensor's principal value of largest size. A coupling is the size of eQVzz/h, for the isotope's tabulated quadrupole moment Q (Stone, IAEA, INDC(NDS)-0833, 2021). A site's number counts its element's sites in the structure's order.", "The gradients are those of the magnetic state, whose order, uneven filling of the orbitals or slight distortion can give a site a gradient or an asymmetry that the structure's symmetry forbids. Where it makes a site's atoms differ, the largest is given. An NQR line leaves out the hyperfine field of that order, which would split it.", "The remaining notes are on the crystal's structure and ground state.", "r²SCAN can choose the wrong magnetic order, or give one to a crystal that really has none."], "caution": "The crystal's structure or ground state is in some doubt; see the notes after the results.", "structure": {"cell": {"a": 4.176, "b": 11.697, "c": 7.846}, "sites": [["K", "4c", 0, 0.2841, 0.25], ["Pd", "4a", 0, 0, 0], ["F", "4b", 0, 0.5, 0], ["F", "4c", 0, 0.0488, 0.25], ["F", "8f", 0, 0.1604, 0.5541]], "relaxed_in": "r²SCAN", "starting_structure": "a calculated one from the Open Quantum Materials Database"}, "values": {"sites": {"K": {"Vzz_1e21_V_per_m2": 1.68, "asymmetry": 0.37, "Vzz_axis": "along b (towards a neighbouring F)", "isotope": "39K", "quadrupole_coupling_size_MHz": 2.44, "highest_NQR_line_MHz": 1.25}, "Pd": {"Vzz_1e21_V_per_m2": null}, "F1": {"Vzz_1e21_V_per_m2": 22.4, "asymmetry": 0.07}, "F2": {"Vzz_1e21_V_per_m2": 19.8, "asymmetry": 0.29}, "F3": {"Vzz_1e21_V_per_m2": 19.6, "asymmetry": 0.02}}}, "ground_state": {"method": "r²SCAN", "program": "dft", "energy_above_hull_meV_per_atom": 23, "magnetic_order": "antiferromagnetic"}, "notes_on_the_results": {"notes": ["In 10²¹ V/m², Vzz comes out as +11.2 (asymmetry 0.69) at Pd. That isn't given as a value, since it's what is left of large parts that cancel, on which our codes have disagreed.", "The remaining notes are on the crystal's structure and ground state.", "Without a U, the gap in r²SCAN of a compound with moments on an open d shell can be several times too narrow."]}, "run_times": {"this_property": ["r²SCAN single point with electric field gradients (24 atoms, 288 k-points, spin-polarised): 2.5 min on 16 vCPUs (Intel Xeon)."]}}